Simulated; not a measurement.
{"formula": "Ca2Y3Si3O13", "space_group": "P6_3/m", "property": "Bader charges", "method": {"name": "r²SCAN, with Bader's analysis of the density", "program": "our DFT code", "known_error": "In our tests on over 100 crystals, our DFT code's and VASP's mean charges of an element differed by 0.01 e in the median, and by about 0.3 e at most, in perchlorates, where our DFT code's match a calculation with all the electrons."}, "notes": ["Sites are numbered by element in the order of the structure's list, and are given only where an element's atoms differ by 0.05 e or more.", "A Bader charge is not an oxidation state: in a salt it's usually smaller, and in an alloy it also counts how the atoms share the space.", "Our own script averages the atoms' charges, and gives any maximum of the density on a bond between two like atoms of a non-metal or metalloid to those atoms.", "The remaining notes are on the crystal's structure and ground state.", "Where the moments lie on non-metals, the gap in r²SCAN can be far narrower than a hybrid functional's.", "r²SCAN can choose the wrong magnetic order, or give one to a crystal that really has none."], "caution": "The crystal's structure or ground state is in some doubt; see the notes after the results.", "structure": {"cell": {"a": 9.392, "c": 6.848}, "sites": [["Ca", "4f", "1/3", "2/3", 0.0023], ["Y", "6h", 0.0057, 0.2567, 0.25], ["Si", "6h", 0.3873, 0.3651, 0.25], ["O", "2a", 0, 0, 0.25], ["O", "6h", 0.1755, 0.7008, 0.25], ["O", "6h", 0.5275, 0.1147, 0.25], ["O", "12i", 0.0891, 0.3277, 0.5647]], "relaxed_in": "r²SCAN", "starting_structure": "a calculated one from the Materials Project"}, "values": {"mean_charges_e": {"Ca": 1.64, "Y": 2.31, "Si": 3.3, "O": -1.55}, "charges_of_unlike_sites_e": {"O1": -0.91, "O2": -1.62, "O3": -1.61, "O4": -1.58}, "mean_basin_volumes_Å3": {"Ca": 11.8, "Y": 12.4, "Si": 2.8, "O": 14.8}}, "ground_state": {"method": "r²SCAN", "program": "our DFT code", "energy_above_hull_meV_per_atom": 37, "magnetic_order": "ferromagnetic", "kind_of_order_is_decided_in_this_method": false}, "notes_on_the_results": {"notes": ["The remaining notes are on the crystal's structure and ground state.", "The magnetic order is undecided, since the lowest states are too close to rank with confidence."]}, "run_times": {"this_property": ["Our DFT code, r²SCAN single point with Bader charges (42 atoms, 96 k-points, spin-polarised): 41 s on 16 vCPUs (AMD EPYC)."]}}